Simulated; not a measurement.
{"formula": "Bi12SnO20", "space_group": "I23", "property": "point defect", "of": {"defect": "Sb on Sn's site"}, "method": {"name": "HSE06 supercell at one k-point, with the atoms held where r²SCAN left them after a search in PBEsol, and corrected for its size", "program": "VASP 6.6.1, with our DFT code for the band gap and the permittivities, and pydefect 0.10.1 for the correction", "known_error": "Twenty donors' levels were 0.13 eV from measured ones on average, but the eight deeper than 0.1 eV were 0.3 off and the worst 1.2."}, "notes": ["Charges from +1 to −1 were calculated, in a supercell of 66 atoms whose images lie 10.3 Å apart. There, at one mean-value k-point, away from Γ, VASP relaxed nine defect structures with PBEsol, and then, with r²SCAN, the best at each charge that the defect held. A relaxation stops, often at its first step in the second functional, once it is predicted to gain under 4 meV more in the first or 8 meV in the second, and that gain is counted. One that runs out of steps may have up to 50 meV left. The size correction (after Kumagai and Oba) uses a static permittivity of 39.", "Only the nearest neighbours are listed, so longer bonds may be left out.", "In such a compound of Bi, HSE06's gap may be too wide as well as too narrow, and the levels' depths err with it.", "The remaining notes are on the crystal's structure and ground state.", "With spin–orbit coupling a gap in r²SCAN is usually too narrow, so it needn't be nearer the real one than the gap without."], "caution": "Some of these results are doubtful; see the notes after them.", "values": {"host_band_gap_eV": 3.52, "stable_charges": null, "transition_levels": [{"charges": "+1/-1", "above_valence_band_eV": null, "below_conduction_band_eV": null}]}, "structure": {"cell": {"a": 10.26}, "sites": [["Bi", "24f", 0.0153, 0.1767, 0.3198], ["Sn", "2a", 0, 0, 0], ["O", "8c", 0.1888, 0.1888, 0.1888], ["O", "8c", 0.3894, 0.3894, 0.3894], ["O", "24f", 0.0119, 0.3661, 0.7455]], "relaxed_in": "r²SCAN", "starting_structure": "a calculated one from the Materials Cloud three-dimensional crystals database, as copied in the data set Massive Atomic Diversity"}, "ground_state": {"method": "r²SCAN", "program": "our DFT code", "energy_above_hull_meV_per_atom": 16, "magnetic_order": "none"}, "notes_on_the_results": {"notes": ["VASP then ran HSE06 on two of the defect's structures and on the perfect cell, with the atoms held. Those are the states that were stable in r²SCAN or might become so, and the hybrid hasn't tested any other charge. The valence-band top is the perfect cell's highest level, moved by r²SCAN's step from its k-point to the true top, and the gap of 3.5 eV is HSE06's by our DFT code. These values leave out spin–orbit coupling, which narrows the ground state's gap by 0.28 eV.", "As the Fermi level rises through the gap, the defect's charge seems to go from +1 to −1. (+1/−1) isn't settled: at a charge of 0, the search for a trapped electron found only one that has at most a quarter of its orbital on any one atom, and whose depth this method can't give. Such a carrier can still be a small polaron that one atom shares with its neighbours. By r²SCAN or r²SCAN+rVV10, with the self-interaction taken out, most that we examined had over two thirds of their orbital on seven atoms. Whatever that state's energy, the charges +1 and −1 cross 2.74 eV above the valence-band top and 0.77 eV below the conduction-band bottom, so the donor level is at least that deep. The charge of −1 may not be stable at all, since the state at a charge of 0 may lie lower.", "Counting from the valence-band top, the study from r²SCAN's energies, in the same gap, has (+1/−1) unsettled at 2.53 eV. Not all of that study's levels are settled.", "At a charge of +1, it has 4 O at 1.89 Å, where Sn had 4 O at 1.97 Å. At a charge of −1, it has 3 O at 1.97 Å, where Sn had 4 O at 1.97 Å (of which 1 O is now 3.32 Å away), and one O atom has moved 1.4 Å away from the defect's site.", "The remaining notes are on the crystal's structure and ground state.", "The ground state's band edges weren't searched for again with spin–orbit coupling, so its gap with that may be too wide.", "Without spin–orbit coupling, a wide gap in r²SCAN of an oxide of Bi is typically within about 10% of the measured edge of absorption."]}, "run_times": {"this_property": ["Our DFT code, r²SCAN single point (33 atoms, 5×5×5 k-mesh): 16 s on 16 vCPUs (AMD EPYC).", "Our DFT code, HSE06 single point with band energies (33 atoms, 3×3×3 k-mesh, bands at 1 k-point): 96 s on 16 vCPUs (AMD EPYC).", "Our DFT code, r²SCAN single point with band energies (33 atoms, 32 k-points, bands at 4 k-points): 24 s on 4 vCPUs (AMD EPYC).", "Our DFT code, r²SCAN DFPT Γ-point phonons, permittivity and Born charges with their ground state (33 atoms, 3×3×3 k-mesh, further k-points of its own for the field's response): 2.4 min on 16 vCPUs (AMD EPYC).", "pydefect, finite-size charge corrections, 15 runs: 2 to 3 s each on 4 vCPUs, summing to 39 s.", "Its runs, timed or not, include those on the perfect crystal, and the semilocal search for the defect's structures."]}}